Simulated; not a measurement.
{"formula": "Ba2Sr6IrPt", "space_group": "Fm-3m", "property": "orbital make-up of the electronic states", "method": {"name": "r²SCAN, with Löwdin's projections of the states", "program": "our DFT code", "known_error": "In our tests on 61 crystals, our DFT code and VASP agreed within 0.05 eV on a centre and 1 point on a share nine times in ten, but another choice of orbitals often changes a share by 10 to 60% of itself, and typically moves a centre by 0.1 eV, or by 0.3 for an early metal's d and 0.7 for a metal's p."}, "notes": ["Our DFT code projects the states on free atoms' orbitals, made orthogonal by Löwdin's method, and our own script averages over energy, so counts and shares are approximate.", "A shell's centre is the mean energy of the middle 80% of its filled states, over all its element's atoms, and its marks are the means around their 10% and 90% points. Its count includes its share of the bonds, so a formally empty shell has one too.", "Energies are from the Fermi level, and states are counted down to −12 eV, or −17 for Ba 5p. A shell may have gaps between its marks, so its centre is a mean and needn't be a level. Weight in a distant band can pull a mark far out, and the centre too.", "Densities of states are of both spins, and are converged to about 5%, except beside narrow peaks and in dips. Those at the Fermi level are averaged over about 0.1 eV, so beside a steep edge they take in its tail.", "The rest of the states lies in shells that aren't named, such as most elements' outer s, or in no orbital, as between the atoms. Most metals' empty p shells aren't projected on, so their neighbours' counts and shares take in part of that weight.", "The empty d shells of Ba and Sr are projected on for the shares, and not for the counts.", "The d shells of Ba and Sr are wide enough to take in part of the neighbours' states, so their weight at the Fermi level can be too high.", "These states are calculated without spin–orbit coupling, which would split Ba 5p, Ir 5d and Pt 5d."], "structure": {"cell": {"a": 12.111}, "sites": [["Ba", "8c", 0.25, 0.25, 0.25], ["Sr", "24e", 0.2471, 0, 0], ["Ir", "4a", 0, 0, 0], ["Pt", "4b", 0.5, 0.5, 0.5]], "relaxed_in": "r²SCAN", "starting_structure": "a calculated one from the Alexandria database"}, "values": {"filled_shells": {"Ba 5p": {"electrons_per_atom": 6.0, "centre_eV": -14.9, "lower_mark_eV": -14.9, "upper_mark_eV": -14.9}, "Ir 5d": {"electrons_per_atom": 8.9, "centre_eV": -1.5, "lower_mark_eV": -1.7, "upper_mark_eV": -1.2}, "Pt 5d": {"electrons_per_atom": 9.6, "centre_eV": -2.63, "lower_mark_eV": -2.7, "upper_mark_eV": -2.5}}, "states_at_the_fermi_level_per_eV_per_atom": 0.84, "mean_states_per_eV_per_atom_in_ranges_from_the_fermi_level": {"−1.5 to 0 eV": 0.91, "−0.3 to 0 eV": 0.86, "0 to 0.3 eV": 0.63, "0 to 1.5 eV": 1.09}, "shares_at_the_fermi_level_percent": {"Sr 4d": 42, "Ba 5d": 36, "Ir 5d": 3, "Pt 5d": 1, "the rest": 19}, "states_at_the_fermi_level_per_eV_per_atom_of_its_element": {"Ba 5d": 1.5, "Sr 4d": 0.58, "Ir 5d": 0.22, "Pt 5d": 0.097}}, "ground_state": {"method": "r²SCAN", "program": "our DFT code", "energy_above_hull_meV_per_atom": 71, "magnetic_order": "none"}, "notes_on_the_results": {"notes": ["Within 1.5 eV of the Fermi level the density of states, per eV and atom and averaged over about 0.1 eV, is highest (2.35) at the lower end of that range. Within 1.5 eV of the Fermi level it is lowest (0.33) at −0.85 eV."]}, "run_times": {"this_property": ["Our DFT code, r²SCAN single point with density of states, 2 runs (10 atoms, 5×5×5 k-mesh, 10×10×10 k-mesh for the density of states): 9 to 28 s each on 16 vCPUs.", "Of these, the runs added for the analysis of the shells (methods run: r²SCAN) used 2.4 vCPU-minutes.", "Of these, the runs added for the analysis of the Fermi level (methods run: r²SCAN) used 7.5 vCPU-minutes.", "A calculation may also rest on runs that weren't added for it."]}}